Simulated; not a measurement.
{"formula": "BaZnSnS4", "space_group": "Fdd2", "property": "second-order optical susceptibility", "method": {"name": "r²SCAN perturbation theory to third order, for the electrons at low frequency with the ions held, on the structure from r²SCAN+rVV10", "program": "The DFT code, with our own scripts for the figures over directions", "known_error": "In our tests on 17 crystals with gaps over 1.5 eV in r²SCAN, a main entry was typically 15% from the one measured with infrared light and at worst 3 times it, in NaNO₂, and small entries were far rougher."}, "notes": ["The response has local fields but no excitons, and keeps r²SCAN's own gap, which is about 2.8 eV on its k-mesh, though a mesh can miss the band edges.", "d is half of χ⁽²⁾, in Voigt's notation with x, y and z along a, b and c. Symmetry, and Kleinman's at low frequency, gives the entries that aren't listed, and all change sign in the inverted crystal.", "A powder's d is Kurtz and Perry's root mean square over orientations, which ignores phase matching. The largest d is a size, without its sign.", "A direction in square brackets is a lattice vector's.", "Where a cation has a lone pair, as Pb, Bi and Sn can, r²SCAN can greatly overstate the polar distortion, as it did in PbTiO₃ and Sn₂P₂S₆.", "The values leave out spin–orbit coupling.", "The remaining notes are on the crystal's structure and ground state.", "The gap in r²SCAN+rVV10 is typically 20 to 30% too narrow, by our tests."], "structure": {"cell": {"a": 21.391, "b": 21.868, "c": 12.689}, "sites": [["Ba", "8a", 0, 0, 0.0034], ["Ba", "8a", 0, 0, 0.5], ["Ba", "16b", 0.001, 0.2482, 0.0019], ["Zn", "16b", 0.0723, 0.1253, 0.2143], ["Zn", "16b", 0.1115, 0.1246, 0.7501], ["Sn", "16b", 0.0701, 0.375, 0.2917], ["Sn", "16b", 0.1132, 0.3757, 0.752], ["S", "16b", 0.0277, 0.3759, 0.6327], ["S", "16b", 0.0327, 0.124, 0.8718], ["S", "16b", 0.0457, 0.1261, 0.3886], ["S", "16b", 0.0482, 0.3742, 0.1083], ["S", "16b", 0.1248, 0.4573, 0.3776], ["S", "16b", 0.1263, 0.4569, 0.8791], ["S", "16b", 0.125, 0.0431, 0.1294], ["S", "16b", 0.1245, 0.0432, 0.6266]], "relaxed_in": "r²SCAN+rVV10", "starting_structure": "a measured one from the Crystallography Open Database"}, "values": {"powder_d_pm_per_V": 7.42, "largest_d_with_pump_and_harmonic_polarised_alike_pm_per_V": 9.68, "light_polarised_for_that_d": "along [102]", "d_pm_per_V": {"d32": 9.36, "d33": -8.25, "d31": -6.28}, "refractive_indices_for_light_polarised": {"along a": 2.232, "along b": 2.101, "along c": 2.315}, "miller_ratio_pm_per_V": 0.123}, "ground_state": {"method": "r²SCAN+rVV10", "program": "dft", "energy_above_hull_meV_per_atom": 10, "magnetic_order": "none"}, "notes_on_the_results": {"notes": ["Miller's ratio is the powder's d over the cube of the mean linear susceptibility. The run bounds its own numerical error at 0.01 pm/V in an entry of d."]}, "run_times": {"this_property": ["r²SCAN DFPT Raman tensors and χ⁽²⁾ with their ground state (56 atoms, 2×2×2 k-mesh, further k-points of its own for the field's response): 23 min on 16 vCPUs (Intel Xeon)."]}}